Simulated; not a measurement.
{"film": "amorphous InGaZnO₄ of low density (5.24 g/cm³)", "defect": "an oxygen vacancy", "series": "Oxygen vacancies in amorphous InGaZnO₄ of low density (5.24 g/cm³), from site to site", "method": "Plane-wave PAW DFT in our DFT code, at the one k-point (¼, ¼, ¼) and at the film's own fixed lattice. r²SCAN found the structures, with the middle of a smooth cutoff at 330 eV in the searches and then at 540 eV. HSE06, DD-PBE0 and HISS are single points at those structures, at 510 eV. DD-PBE0 has 1/ε∞ = 0.307 of exact exchange, by the film's calculated ε∞, and HISS is a double range-separated hybrid. An even number of electrons was relaxed without spin, and then tested for a lower magnetic state in r²SCAN, but in the hybrids only at saddles with a narrow gap. \"HSE06, relaxed\" is no single point, but has each structure converged again in HSE06. At each charge DFT relaxed starting structures about the site, and for a full shell that stayed there a learned potential proposed more. The lowest form at the site was taken, which needn't be the lowest in the cell. Where hops were searched, it then settled, step by step, into any lower minimum that it reaches with its electrons kept, either over less than 0.2 eV or, if that minimum is no hop away, by a way no higher than its lowest hop. Values are for the settled form unless they say otherwise. A vacancy lies at that O site of the perfect film which is left over when all O are matched to those by the least movement, so it can move while trapped electrons stay on some of the same metals. An ionised one often settles at another site, and its main level then includes that move. Annealing, which wasn't done, would let an ionised one find lower sites and the glass close up further about it, and so raise its levels. A formation energy has the Fermi level at the conduction edge, counts O from ½O₂ and H from ½H₂ at rest, and has Kumagai and Oba's correction for a charge's images. A level (q/q′) is the Fermi level at which those charges tie. Levels are counted from the same method's conduction edge in the perfect cell, with its atoms at rest, so a negative one is in the gap and a positive one in the band. That edge is at Γ, from a 2×2×2 mesh. Electrons that spread over more than a quarter of the atoms are the band's, and give no value. Atoms' shares and charges, lengths and harmonic wavenumbers are r²SCAN's. A free energy adds the ideal gas and three modes for each atom that comes or goes, and no other change in the film's vibrations or edges. To see whether the glass itself had relaxed, each full shell's form was undone, with any missing O put back in the best of up to 25 holes. A form one hop away wasn't, and may include such a gain. It's the end of one of the lowest few hops, and others may end lower. In, Ga and Zn count as bonded to O within 2.65, 2.35 and 2.5 Å, and to H within 2.45, 2.2 and 2.25. A bond to O is broken or made if it passes that by 0.15 Å on both sides. Coordinates are in Å from the O, the vacant site, the H or the middle of two H.", "film's_making": "The film is modelled by 8 cubic, periodic and stoichiometric cells of 168 atoms, with no surface and no hydrogen of their own. A learned potential cooled each from a melt, at 10 K/ps from 1,900 to 700 K, in a swollen box that it then released, which left it less dense, with wider voids. r²SCAN relaxed the cells to zero pressure, though a cube keeps a shear stress of about 1 GPa, and aged them: it put a vacancy (neutral, and +2) or a proton at each O, or a hydride beside each metal atom, relaxed, undid that and relaxed again, and kept any form that was over 0.04 eV lower with no O–O or metal–metal bond. A wider search can still find lower ones. A sputtered or ALD film isn't made so, and its structure may differ.", "known_errors": "At 34 sites r²SCAN's search was repeated with twice the effort and another seed. Of their 60 forms, 49 kept their energy within 0.05 eV. Seven came out lower, by up to 0.4 eV (about 30% of r²SCAN's gap), and four higher, by up to 0.75. Forms in five compositions were relaxed again in cells eight times as large, in r²SCAN at the lower cutoff and with no new search. Some bare vacancies then gave their electrons to the band, and fell by 0.4 to 1.5 eV (30% of r²SCAN's gap or more), so the small cell can hold forms that a film wouldn't. They were all three neutral ones whose filled level lay within 0.3 eV of the conduction edge, three of 13 from there to 0.7, and seven of nine at +1 within 0.6, but none of 13 deeper forms. With electrons kept at the defect, 39 levels moved by 0.05 eV (root mean square; 4% of that gap), and 81 formation energies by 0.06, but 20 others, in which more than five atoms move over 0.5 Å, by 0.18 (15%). At the same structures, 16 r²SCAN levels differed in VASP by 0.04 eV, and 40 formation energies by 0.07 (root mean squares; 3 and 5% of the gap). From each method's conduction edge, 29 levels lay on average 0.57 eV higher in r²SCAN than in the RPA with G₀W₀'s edge, and 0.40 higher in HSE06 (19 and 14% of G₀W₀'s gap). DD-PBE0's and HISS's differed from the RPA's by 2 and 5% of it (root mean squares), though their gaps are 17% wider. Where the ionised vacancy barely stays at its site, how far it settles depends on the search. ", "lab_check": "We found no measured thermodynamic level or formation energy of this defect in an amorphous film, so those and their trends with composition are unchecked. In crystalline ZnO, each method makes the vacancy deep, with no stable +1 charge, as is observed. Its filled level's depth there was 32% (1.0 eV) less than its absorption peak's energy in HSE06, which misses our bar of 0.8 eV, and 9 to 11% less in DD-PBE0 and HISS. With no bar set, 53 neutral vacancies' filled levels in amorphous InGaZnO₄ were compared with the mean optical depths of states in two sorts of transistor, which were put down to vacancies only by comparison with DFT. On average HSE06's were 17 and 31% too shallow, DD-PBE0's 36 and 13% too deep, and HISS's within 15%. HSE06's gap of amorphous InGaZnO₄ is 21% under measured ones, and DD-PBE0's and HISS's are 8 to 9% over.", "cell": {"atoms": "In24 Ga24 Zn24 O96", "side_Å": 13.5, "film's_density_g/cm³": 5.24}, "site": "cell 4, site 124 (In2Zn2), an O that was chosen at random, apart from its cell's others", "that_O_in_the_perfect_film": {"its_metals_(and_how_many_O_each_has)": "Zn at 2.02 Å (4 O), Zn at 2.04 Å (5 O), In at 2.22 Å (6 O), In at 2.23 Å (5 O)", "Bader_charge_e": -1.29, "electron's_potential_energy_over_the_mean_at_O_eV": -0.18, "atoms_within_3.5_Å_xyz": "O 0.00 0.00 0.00; Zn 0.07 -0.85 -1.83; Zn 0.39 1.92 0.54; In -2.03 0.01 0.91; In 1.30 -0.87 1.59; O -1.30 1.99 1.61; O 1.64 1.22 2.11; O -0.51 -1.20 2.68; O -2.11 -2.16 0.64; O 0.88 -2.87 1.02; O 2.22 2.32 -0.26; O 1.26 0.14 -3.02; O 0.17 -2.80 -1.94; O -1.70 -1.09 -2.75; Ga -0.81 -2.84 1.74; O -3.36 0.46 -0.67"}, "cell's_gap_eV": {"r²SCAN": 1.56, "HSE06": 2.66, "DD-PBE0": 3.91, "HISS": 3.53, "HSE06, relaxed": 2.73}, "calculated_static_permittivity_in_the_correction": 10.0, "charges": [{"charge": "+2", "starting_structures": "28, of which 4 went to another place or bonding", "film's_change": {"furthest_move": "Zn by 1.21 Å", "move_over_0.5_Å": "3 Zn, 1 In and 2 O", "bonds_broken": "2 Zn–O", "bonds_made": "2 In–O and 2 Zn–O"}, "atoms_within_3.5_Å_xyz": "Zn 0.56 2.15 0.74; In -2.36 0.06 0.92; O -1.19 1.67 1.56; O 1.65 0.98 2.02; O -2.09 -2.02 0.63; O 0.90 -2.74 0.98; Zn 0.16 -1.01 -2.89; O -0.35 -1.32 2.84; O 0.97 0.66 -3.10; O 2.31 2.38 -0.27; Ga -0.79 -2.73 1.73; In 1.79 -1.44 2.43; O 0.19 -2.71 -2.09", "formation_energy_eV": {"r²SCAN": 3.72, "HSE06": 4.04, "DD-PBE0": 5.19, "HISS": 5.05, "HSE06, relaxed": 4.11}, "of_which_the_images'_correction_in_r²SCAN_eV": 0.46, "a_lower_form_one_hop_away": {"hop": "the vacancy moves", "barrier_in_r²SCAN_eV": 0.66, "formation_energy_eV": {"r²SCAN": 3.31, "HSE06": 3.77, "DD-PBE0": 4.98, "HISS": 4.94, "HSE06, relaxed": 3.84}}}, {"charge": "+1", "starting_structures": "4, of which 4 gave electrons to the conduction band", "no_form": "r²SCAN found none here, and the hybrids weren't tried."}, {"charge": "0", "starting_structures": "32, of which 4 gave electrons to the conduction band", "trapped_electrons": {"of_the_highest_filled_level": "In with 3 O has 28% (and gains 0.94 e), Zn with 4 O has 9% (and gains 0.15 e)", "closest_of_those_metals": "In–Zn at 2.82 Å, against 3.12 in the perfect film"}, "film's_change": {"furthest_move": "Zn by 1.31 Å", "move_over_0.5_Å": "1 Zn, 2 O and 1 In", "bonds_broken": "1 In–O and 1 Zn–O", "bonds_made": "1 In–O and 2 Zn–O"}, "atoms_within_3.5_Å_xyz": "In 0.97 -0.69 0.84; Zn 0.49 2.09 0.79; In -2.10 0.00 1.03; O -1.28 1.96 1.63; O -0.53 -1.17 2.58; O 0.73 -2.81 0.71; O -2.16 -2.14 0.64; O 2.15 2.32 -0.32; Zn 0.24 -1.38 -3.03; O -3.29 0.42 -0.65; O 3.03 -0.68 1.36; Ga -0.81 -2.83 1.70; O 1.34 0.13 -3.15", "trapped_electrons'_Kohn–Sham_level_eV": {"r²SCAN": -1.06, "HSE06": -1.71, "DD-PBE0": -2.79, "HISS": -2.21, "HSE06, relaxed": -1.73}, "formation_energy_eV": {"r²SCAN": 4.01, "HSE06": 3.85, "DD-PBE0": 3.93, "HISS": 4.23, "HSE06, relaxed": 3.84}}], "level_(+2/0)_from_the_conduction_edge_eV": {"r²SCAN": 0.15, "HSE06": -0.1, "DD-PBE0": -0.63, "HISS": -0.41, "HSE06, relaxed": -0.13}, "that_level_with_the_lower_forms_one_hop_away_eV": {"r²SCAN": 0.35, "HSE06": 0.04, "DD-PBE0": -0.52, "HISS": -0.35, "HSE06, relaxed": 0.0}, "stable_charge_at_the_conduction_edge,_before_any_hop": {"r²SCAN": "+2", "HSE06": "0", "DD-PBE0": "0", "HISS": "0", "HSE06, relaxed": "0"}, "those_methods_agree_on_it": false, "notes": ["In HSE06 and relaxed HSE06, the other charge is the stable one after that hop."], "note_on_the_runs": "A run of rough relaxations has up to four, with the time of all and the steps of the longest.", "run_times": ["rough r²SCAN relaxations of a search, in our DFT code, 32 runs (167 to 168 atoms): 62 to 882 s each on 8 vCPUs (AMD EPYC, Intel Xeon).", "relaxations with a learned potential, and not DFT, 2 runs (167 atoms): 7 s each on one shared H100.", "r²SCAN relaxation and single point, in our DFT code, 2 runs (167 atoms): 271 to 278 s each on 8 vCPUs (AMD EPYC).", "single points in HSE06, DD-PBE0, HISS, with the search for lower states, in our DFT code, 2 runs (167 atoms): 41 to 43 s each on one H200.", "HSE06 relaxation and single point, in our DFT code, 2 runs (167 atoms): 21 to 25 s each on one H200.", "rough r²SCAN relaxations of a search, in our DFT code, 2 runs (167 atoms): 259 to 676 s each on 4 vCPUs (AMD EPYC, Intel Xeon).", "the molecule O₂ in each method, in our DFT code (2 atoms): 46 s on one H200.", "r²SCAN force constants by finite differences, in our DFT code (168 atoms): 287 s on 8 vCPUs (AMD EPYC).", "rough r²SCAN relaxations of a search, in our DFT code (168 atoms): 11 s on one H200.", "r²SCAN relaxation and single point, in our DFT code (168 atoms): 18 s on one H200.", "single points in HSE06, DD-PBE0, HISS, with the search for lower states, in our DFT code (168 atoms): 43 s on one H100.", "HSE06 relaxation and single point, in our DFT code (168 atoms): 23 s on one H100.", "single points in r²SCAN, HSE06, DD-PBE0, HISS, with the search for lower states, in our DFT code (168 atoms): 125 s on one H200.", "single points in HSE06, with the search for lower states, in our DFT code (168 atoms): 43 s on one H100."]}